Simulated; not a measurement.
{"formula": "GdFeON", "space_group": "Pca2_1", "property": "Bader charges", "method": {"name": "r²SCAN, with Bader's analysis of the density", "program": "our DFT code", "known_error": "In our tests on over 100 crystals, our DFT code's and VASP's mean charges of an element differed by 0.01 e in the median, and by about 0.3 e at most, in perchlorates, where our DFT code's match a calculation with all the electrons."}, "notes": ["A Bader charge is not an oxidation state: in a salt it's usually smaller, and in an alloy it also counts how the atoms share the space.", "Our own script averages the atoms' charges, and gives any maximum of the density on a bond between two like atoms of a non-metal or metalloid to those atoms.", "The remaining notes are on the crystal's structure and ground state.", "r²SCAN can choose the wrong magnetic order, or give one to a crystal that really has none."], "caution": "The crystal's structure or ground state is in some doubt; see the notes after the results.", "structure": {"cell": {"a": 5.567, "b": 7.725, "c": 5.453}, "sites": [["Gd", "4a", 0.0239, 0.1467, 0], ["Fe", "4a", 0.0993, 0.468, 0.3835], ["O", "4a", 0.2503, 0.9815, 0.7559], ["N", "4a", 0.1196, 0.3871, 0.718]], "relaxed_in": "r²SCAN", "starting_structure": "a calculated one from the Open Quantum Materials Database"}, "values": {"mean_charges_e": {"Gd": 2.04, "Fe": 0.9, "O": -1.37, "N": -1.57}, "mean_basin_volumes_Å3": {"Gd": 15.7, "Fe": 14.3, "O": 13.9, "N": 14.7}}, "ground_state": {"method": "r²SCAN", "program": "our DFT code", "energy_above_hull_meV_per_atom": 93, "magnetic_order": "antiferromagnetic", "kind_of_order_is_decided_in_this_method": false}, "notes_on_the_results": {"notes": ["The remaining notes are on the crystal's structure and ground state.", "The magnetic order is undecided, since the lowest states are too close to rank with confidence.", "The gap depends on the order: in r²SCAN and on the same k-points, another state, with a net moment of 3.5 μB per formula unit, has a gap that is 0.17 eV narrower.", "A non-collinear magnetic order, of which none was calculated, is likely to be lower.", "Without a U, the gap in r²SCAN of a compound with moments on an open d shell can be several times too narrow."]}, "run_times": {"this_property": ["Our DFT code, r²SCAN single point with Bader charges (16 atoms, 192 k-points, spin-polarised): 2.9 min on 16 vCPUs (Intel Xeon)."]}}